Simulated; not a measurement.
{"formula": "Ti9Fe2Ru18B8", "space_group": "P4/mbm", "property": "Mössbauer parameters", "of": {"nucleus": "99Ru"}, "method": {"name": "r²SCAN", "program": "dft", "known_error": "In our tests its isomer shifts missed 11 measured ones by 0.06 mm/s on average, of a range of 1.9."}, "notes": ["The parameters are for atoms at rest. Velocities are for the γ ray of 89.4 keV. The coupling is eQVzz, for the excited level's tabulated quadrupole moment Q of +231 mb (Stone, IAEA, INDC(NDS)-0833, 2021). A site's number counts its element's sites in the structure's order.", "The hyperfine field rests on the calculated magnetic order, leaves out its orbital and dipolar parts, which can be as large, and isn't given as a value. In our tests on two oxides, with parallel spins, it was 0.9 and 2.9 times the measured one.", "The isomer shift is against Ru metal, from the density at the nucleus by a straight line that is fitted to the measured shifts of 11 sites. Four of those are complex ions, which we calculated in salts of our own choice. We haven't compared this nucleus's calculated couplings with measured ones.", "The gradients are those of the magnetic state, whose order, uneven filling of the orbitals or slight distortion can give a site a gradient or an asymmetry that the structure's symmetry forbids.", "Where the asymmetry is near 1, the signs and Vzz's axis say little.", "A range runs over a site's atoms, which the magnetic state makes differ.", "The remaining notes are on the crystal's structure and ground state.", "r²SCAN puts the magnetic metals Cr, Fe and Co too low in energy beside many of their compounds, so one that has been made can seem unstable, most of all where that element is among its competing phases.", "r²SCAN can give a metal moments that are too large, or that the real one lacks, and can choose the wrong order."], "structure": {"cell": {"a": 17.518, "c": 2.979}, "sites": [["Ti", "2a", 0, 0, 0], ["Ti", "4g", 0.1725, 0.6725, 0], ["Ti", "4g", 0.3026, 0.8026, 0], ["Ti", "8i", 0.0358, 0.8126, 0], ["Fe", "4g", 0.0512, 0.5512, 0], ["Ru", "4h", 0.4203, 0.9203, 0.5], ["Ru", "8j", 0.0521, 0.6708, 0.5], ["Ru", "8j", 0.0685, 0.0989, 0.5], ["Ru", "8j", 0.081, 0.2555, 0.5], ["Ru", "8j", 0.1685, 0.7899, 0.5], ["B", "8i", 0.0372, 0.3361, 0], ["B", "8i", 0.1205, 0.1703, 0]], "relaxed_in": "r²SCAN", "starting_structure": "a measured one from the Crystallography Open Database"}, "values": {"sites": {"Ru1": {"isomer_shift_mm_per_s": -0.34, "quadrupole_coupling_mm_per_s": 0.48, "Vzz_1e21_V_per_m2": 6.17, "asymmetry": 0.13, "Vzz_axis": "at right angles to c", "contact_hyperfine_field_T": null}, "Ru2": {"isomer_shift_mm_per_s": -0.1, "quadrupole_coupling_mm_per_s": -0.27, "Vzz_1e21_V_per_m2": -3.46, "asymmetry": 0.49, "Vzz_axis": "at right angles to c", "contact_hyperfine_field_T": null}, "Ru3": {"isomer_shift_mm_per_s": -0.08, "quadrupole_coupling_mm_per_s": 0.07, "Vzz_1e21_V_per_m2": {"from": 0.83, "to": 0.87}, "asymmetry": {"from": 0.08, "to": 0.12}, "Vzz_axis": "at right angles to c", "contact_hyperfine_field_T": null}, "Ru4": {"isomer_shift_mm_per_s": -0.12, "quadrupole_coupling_mm_per_s": -0.6, "Vzz_1e21_V_per_m2": -7.71, "asymmetry": 0.41, "Vzz_axis": "at right angles to c", "contact_hyperfine_field_T": null}, "Ru5": {"isomer_shift_mm_per_s": -0.08, "quadrupole_coupling_mm_per_s": -0.09, "Vzz_1e21_V_per_m2": -1.18, "asymmetry": {"from": 0.91, "to": 0.93}, "Vzz_axis": "at right angles to c", "contact_hyperfine_field_T": null}}, "mean_isomer_shift_mm_per_s": -0.12}, "ground_state": {"method": "r²SCAN", "program": "dft", "energy_above_hull_meV_per_atom": 2, "magnetic_order": "antiferromagnetic"}, "notes_on_the_results": {"notes": ["At Ru1 the calculation gives a contact hyperfine field of zero.", "At Ru2 the calculation gives a contact hyperfine field of zero.", "At Ru3 the calculation gives a contact hyperfine field of zero.", "At Ru4 the calculation gives a contact hyperfine field of zero.", "At Ru5 the calculation gives a contact hyperfine field of zero.", "By Löwdin's projections, Ru1's d orbitals hold 7.32 electrons, and dxy + dx²−y² − (dxz + dyz)/2 − dz² is −0.20, with z along the axis of Vzz; Ru2's d orbitals hold 7.35 electrons, and dxy + dx²−y² − (dxz + dyz)/2 − dz² is +0.01, with z along the axis of Vzz; Ru4's d orbitals hold 7.28 electrons, and dxy + dx²−y² − (dxz + dyz)/2 − dz² is +0.09, with z along the axis of Vzz. These counts move charge from anions to cations, so they compare only between sites with like neighbours, and to about 0.03 electron. A positive imbalance makes Vzz more positive, but uneven p orbitals, which aren't counted, often outweigh it.", "The remaining notes are on the crystal's structure and ground state.", "Against the structure on which the magnetic orders were first compared, the lowest one's relaxation shifts atoms by up to 0.08 Å."]}, "run_times": {"this_property": ["r²SCAN single point with electric field gradients, 2 runs (148 atoms, spin-polarised): 24 min (32 k-points) and 35 min (81 k-points) on 32 vCPUs.", "r²SCAN single point (148 atoms, 48 k-points, spin-polarised): 57 min on 32 vCPUs (AMD EPYC).", "Together these used 62 vCPU-hours."]}}